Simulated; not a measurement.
{"material": "amorphous SiO₂/largely crystalline HfO₂ with an oxide layer of 50% Hg and 50% Yb", "family": "dipole layers between amorphous silica and largely crystalline hafnia", "design": {"dopant": "Yb", "codopant": "Hg", "share": 50}, "added_cations_1e14_per_cm2": {"Hg": 3.63, "Yb": 3.63}, "method": "Learned potentials made this structure. NEP89 quenched the two films, and PET-MAD relaxed them, and then, with every mass set to 25 u, melted the middle of the stack at 5000 K, held it at 3200 K for 4.5 ps, cooled it to 1400 K in 9 ps and then to 100 K, and relaxed it. r²SCAN in VASP at 420 eV (PAW, Γ point, dipole correction) then relaxed it for up to 12 steps, towards 0.12 eV/Å. Atoms tagged 0 stayed where the potentials put them, and those tagged 2 moved as one body. A threshold shift is the vacuum step of a blank, which is the same stack with a layer of HfO₂, less this stack's. The learned potential is poor for open 4f shells, so it melted Lu in place of Yb, and only the DFT relaxation tells the two apart. There Yb is trivalent, with its 4f electrons held in the core, so their levels are left out of the gap. Our DFT code has no PAW file of Eu, Gd or Yb with 4f in the core, so VASP calculated these cells. The undoped ones are our DFT code's.", "check_against_measurements": "This method missed its check: for six elements, differences between mean shifts were 0.32 V off, where 0.25 was allowed and predicting no change gives 0.44. That supports a large change's direction, and not its size. The other quantities are unchecked. No measured shift was compared for Hg. No measured shift was compared for Yb.", "limits": "There is no silicon channel, gate metal or fixed charge, and the layer was put at the interface by hand. The potentials have no explicit long-range electrostatics. PET-MAD's energies favour large dipoles more than r²SCAN's do, so it probably exaggerates differences between layers. The slab's free faces can set its gap. The melt's height is fixed by an assumed volume for each oxide, which the added thickness mostly repeats.", "note": "This is one small glass. Its step scatters from glass to glass by 0.6 to 1.2 V, depending on the layer, so only the mean of many is a prediction. A state's shares are of its weight inside VASP's PAW spheres, and another division would give other shares.", "zero_of_the_shifts": "The blank only adds HfO₂ to HfO₂, which should shift nothing, yet its vacuum step lies 0.26 ± 0.05 V from that of the stack with no layer, for an unknown cause. So the zero of these shifts is unsure by about that much, and those from the blank were mostly more negative than the measured ones.", "r2SCAN": {"vacuum_step_hafnia_less_silica_eV": -0.924, "slab_gap_eV": 2.956, "highest_filled_state_shares": {"O": 0.85, "Si": 0.0, "Hf": 0.03, "Yb": 0.05, "Hg": 0.08}, "lowest_empty_state_shares": {"O": 0.44, "Si": 0.04, "Hf": 0.03, "Yb": 0.02, "Hg": 0.47}, "threshold_shift_V": -0.898, "largest_force_left_eV_per_angstrom": 0.086, "dopants": {"Hg": {"effective_coordination_number": 2.23, "oxygen_bond_angstrom": 2.072, "share_of_its_oxygens_on_Si": 0.75, "share_of_its_oxygens_on_Hf": 0.25}, "Yb": {"effective_coordination_number": 5.19, "oxygen_bond_angstrom": 2.193, "share_of_its_oxygens_on_Si": 0.35, "share_of_its_oxygens_on_Hf": 0.76}}, "Si_O_Si_bridges": 40, "oxygens_on_one_Si": 16, "O_O_bonds": 0}, "structure_from_the_learned_potentials": {"cell_angstrom": [10.5, 10.5, 29.0], "elements": "O O Si O O O O O O Si Si Si Si O O Si O Si O O O Si Si O O Si O O Si O O O O Si O Si Si O O Si O O O O O O O O Si O O O Si O O O O Si Si Si Si O Si Si O O O O O Si O O Hf O O Hf O Hf Hf O O O Hf Hf O O Hf O Hf O Hf O O O Hf O Hf O O O O O Hf O O O O O O O O O O O O O O O O Hf O O Hf Hf O O O Hf O O Hf Hf O O O Hf O O Hf Hf O Hf Hf Hf O Yb O Hg Yb Hg Hg O O O O Yb O O Hg O Yb O", "tags": "110010010100100011101110111010101001111001101001011001010110000100111010212121212121211122222212111112212222111211112111111211222211222212212122111111111111111111", "positions_angstrom": [[10.04, 3.636, 12.118], [4.416, 8.777, 9.844], [0.344, 5.976, 6.172], [9.718, 9.804, 5.36], [7.612, 5.125, 11.81], [4.152, 6.838, 7.858], [7.251, 0.693, 5.244], [8.546, 7.956, 17.967], [0.529, 8.757, 7.479], [7.98, 0.386, 11.124], [0.458, 9.596, 8.851], [3.5, 6.407, 6.432], [3.919, 5.791, 10.884], [6.832, 5.11, 6.722], [0.654, 3.058, 7.903], [5.507, 4.121, 6.59], [7.159, 10.481, 9.72], [9.106, 8.339, 10.836], [7.744, 5.463, 9.11], [6.113, 8.684, 7.864], [1.128, 2.352, 10.424], [4.131, 3.164, 9.269], [7.095, 5.978, 10.511], [4.323, 5.068, 5.975], [8.614, 9.53, 11.822], [1.53, 8.01, 11.228], [4.012, 5.389, 12.456], [5.189, 3.599, 8.098], [1.359, 2.032, 8.88], [5.562, 2.706, 5.718], [5.469, 6.164, 10.466], [8.28, 10.356, 7.448], [4.814, 2.268, 10.43], [6.818, 10.139, 8.131], [4.544, 0.043, 5.328], [0.046, 2.208, 11.626], [2.845, 4.803, 13.424], [1.597, 8.778, 12.665], [9.543, 9.096, 9.486], [5.759, 1.071, 5.882], [3.595, 9.379, 7.479], [2.656, 6.886, 10.878], [6.753, 4.946, 15.442], [9.48, 6.137, 7.101], [1.458, 5.639, 13.349], [8.721, 3.647, 7.452], [3.735, 7.748, 5.47], [1.516, 9.108, 10.012], [0.486, 8.895, 5.845], [2.952, 2.208, 8.606], [7.818, 7.411, 10.723], [1.92, 6.02, 6.649], [4.563, 8.34, 8.283], [0.482, 10.009, 15.064], [1.916, 9.595, 5.4], [3.507, 4.538, 9.929], [0.292, 7.362, 5.275], [1.079, 8.694, 14.222], [2.076, 1.973, 13.771], [8.717, 0.44, 5.976], [3.476, 9.358, 5.85], [0.119, 4.393, 5.693], [10.071, 3.192, 6.687], [5.958, 2.229, 18.567], [9.642, 1.796, 5.975], [0.574, 0.648, 8.475], [10.42, 7.401, 11.319], [10.318, 7.663, 14.498], [2.713, 3.249, 13.001], [8.234, 5.179, 7.589], [9.293, 1.359, 10.97], [5.866, 0.78, 7.478], [6.622, 5.897, 22.229], [2.295, 8.076, 15.087], [4.873, 7.01, 21.938], [9.668, 8.662, 16.402], [6.62, 4.524, 23.701], [4.892, 5.25, 19.494], [1.374, 3.233, 23.329], [7.904, 0.136, 18.686], [3.123, 4.524, 23.7], [0.882, 1.404, 12.799], [8.373, 8.484, 23.325], [3.32, 8.475, 16.809], [1.375, 9.739, 21.742], [9.802, 3.167, 19.853], [8.492, 4.73, 19.494], [7.458, 2.833, 18.927], [3.121, 5.897, 22.226], [3.122, 9.774, 23.701], [10.123, 0.65, 22.225], [10.122, 4.527, 23.702], [3.123, 2.083, 23.756], [6.623, 7.333, 23.754], [1.396, 6.827, 18.915], [1.374, 4.488, 21.745], [1.409, 10.102, 19.292], [10.201, 10.218, 17.625], [7.842, 2.507, 14.462], [1.456, 2.45, 15.196], [0.22, 8.403, 19.612], [8.371, 4.488, 21.746], [8.373, 3.233, 23.328], [10.304, 5.691, 20.038], [10.123, 2.085, 23.753], [3.122, 7.333, 23.751], [4.873, 1.762, 21.938], [10.123, 7.336, 23.753], [9.828, 4.954, 14.958], [1.102, 1.876, 18.52], [5.947, 1.85, 16.977], [8.371, 9.738, 21.741], [5.52, 6.3, 17.986], [10.08, 0.358, 20.134], [6.516, 8.672, 19.651], [1.221, 4.802, 18.026], [8.372, 7.013, 21.937], [0.497, 7.333, 17.16], [2.905, 6.566, 17.26], [9.216, 1.58, 18.647], [2.955, 5.66, 20.04], [6.754, 5.597, 20.163], [8.376, 3.96, 15.837], [6.622, 0.648, 22.228], [2.822, 8.477, 19.055], [4.86, 3.446, 18.774], [10.122, 9.776, 23.694], [1.374, 8.483, 23.325], [4.872, 9.735, 21.744], [1.374, 1.765, 21.938], [8.63, 9.113, 19.631], [1.163, 3.725, 19.591], [4.874, 4.486, 21.743], [6.623, 2.083, 23.754], [6.623, 9.774, 23.7], [4.873, 8.481, 23.327], [8.644, 4.896, 17.611], [8.372, 1.764, 21.937], [3.122, 0.648, 22.229], [0.857, 1.102, 16.51], [1.372, 7.013, 21.936], [4.762, 9.75, 19.596], [10.122, 5.899, 22.229], [4.874, 3.232, 23.327], [5.684, 1.014, 19.609], [9.891, 5.51, 12.935], [3.075, 0.41, 20.136], [7.151, 3.123, 12.164], [1.287, 5.88, 15.767], [4.531, 0.265, 10.26], [7.777, 0.587, 14.962], [4.879, 9.591, 17.63], [9.515, 2.148, 16.742], [6.91, 1.068, 12.115], [3.239, 0.877, 14.162], [4.935, 5.733, 16.006], [7.817, 9.201, 15.752], [3.227, 4.94, 14.993], [4.529, 1.394, 15.631], [4.97, 7.789, 15.826], [6.504, 8.234, 17.346], [2.251, 10.302, 17.259]]}, "structure_after_r2SCAN": {"cell_angstrom": [10.5, 10.5, 29.0], "elements": "O O Si O O O O O O Si Si Si Si O O Si O Si O O O Si Si O O Si O O Si O O O O Si O Si Si O O Si O O O O O O O O Si O O O Si O O O O Si Si Si Si O Si Si O O O O O Si O O Hf O O Hf O Hf Hf O O O Hf Hf O O Hf O Hf O Hf O O O Hf O Hf O O O O O Hf O O O O O O O O O O O O O O O O Hf O O Hf Hf O O O Hf O O Hf Hf O O O Hf O O Hf Hf O Hf Hf Hf O Yb O Hg Yb Hg Hg O O O O Yb O O Hg O Yb O", "tags": "110010010100100011101110111010101001111001101001011001010110000100111010212121212121211122222212111112212222111211112111111211222211222212212122111111111111111111", "positions_angstrom": [[9.891, 3.496, 12.099], [4.411, 8.73, 9.852], [0.344, 5.976, 6.172], [9.718, 9.804, 5.36], [7.59, 5.084, 11.767], [4.152, 6.838, 7.858], [7.251, 0.693, 5.244], [8.363, 7.63, 17.693], [0.529, 8.757, 7.479], [7.935, 0.306, 11.1], [0.458, 9.596, 8.851], [3.5, 6.407, 6.432], [3.881, 5.709, 10.825], [6.832, 5.11, 6.722], [0.654, 3.058, 7.903], [5.507, 4.121, 6.59], [7.126, 10.406, 9.709], [9.079, 8.289, 10.783], [7.734, 5.448, 9.099], [6.113, 8.684, 7.864], [1.074, 2.353, 10.402], [4.128, 3.116, 9.241], [7.06, 5.948, 10.49], [4.323, 5.068, 5.975], [8.613, 9.466, 11.803], [1.494, 7.904, 11.112], [3.93, 5.222, 12.378], [5.189, 3.599, 8.098], [1.357, 2.026, 8.872], [5.562, 2.706, 5.718], [5.434, 6.099, 10.45], [8.28, 10.356, 7.448], [4.834, 2.254, 10.412], [6.818, 10.139, 8.131], [4.544, 0.043, 5.328], [-0.051, 2.114, 11.552], [2.734, 4.543, 13.254], [1.534, 8.633, 12.554], [9.534, 9.092, 9.465], [5.759, 1.071, 5.882], [3.595, 9.379, 7.479], [2.633, 6.799, 10.788], [6.712, 4.663, 15.025], [9.48, 6.137, 7.101], [1.354, 5.376, 13.198], [8.721, 3.647, 7.452], [3.735, 7.748, 5.47], [1.53, 9.055, 9.956], [0.486, 8.895, 5.845], [2.952, 2.151, 8.594], [7.764, 7.394, 10.682], [1.92, 6.02, 6.649], [4.563, 8.34, 8.283], [0.332, 9.727, 14.873], [1.916, 9.595, 5.4], [3.459, 4.48, 9.854], [0.292, 7.362, 5.275], [0.92, 8.418, 14.045], [2.037, 1.689, 13.553], [8.717, 0.44, 5.976], [3.476, 9.358, 5.85], [0.119, 4.393, 5.693], [10.071, 3.192, 6.687], [5.785, 1.913, 18.306], [9.642, 1.796, 5.975], [0.574, 0.648, 8.475], [10.386, 7.303, 11.17], [10.116, 7.42, 14.209], [2.628, 2.999, 12.794], [8.234, 5.179, 7.589], [9.216, 1.284, 10.854], [5.866, 0.78, 7.478], [6.402, 5.552, 21.914], [2.087, 7.726, 14.915], [4.653, 6.665, 21.623], [9.519, 8.334, 16.186], [6.401, 4.179, 23.386], [4.684, 4.981, 19.134], [1.155, 2.888, 23.014], [7.702, -0.206, 18.365], [2.904, 4.179, 23.385], [0.755, 1.2, 12.66], [8.153, 8.139, 23.01], [3.133, 8.12, 16.59], [1.156, 9.394, 21.427], [9.61, 2.827, 19.56], [8.269, 4.366, 19.247], [7.284, 2.477, 18.71], [2.902, 5.552, 21.911], [2.902, 9.429, 23.386], [9.903, 0.305, 21.91], [9.903, 4.182, 23.387], [2.903, 1.738, 23.44], [6.403, 6.988, 23.439], [1.195, 6.502, 18.7], [1.154, 4.143, 21.43], [1.204, 9.758, 19.044], [10.016, 9.909, 17.378], [7.767, 2.186, 14.297], [1.52, 2.08, 15.046], [0.004, 8.068, 19.335], [8.151, 4.143, 21.431], [8.153, 2.888, 23.013], [10.083, 5.349, 19.748], [9.903, 1.74, 23.438], [2.902, 6.988, 23.436], [4.653, 1.417, 21.623], [9.903, 6.991, 23.438], [9.758, 4.684, 14.82], [0.937, 1.536, 18.291], [5.837, 1.567, 16.708], [8.151, 9.393, 21.426], [5.425, 5.96, 17.63], [9.854, 0.018, 19.844], [6.308, 8.363, 19.35], [1.024, 4.462, 17.758], [8.152, 6.668, 21.622], [0.353, 7.004, 16.915], [2.775, 6.221, 17.101], [9.024, 1.238, 18.368], [2.741, 5.321, 19.76], [6.519, 5.246, 19.864], [8.285, 3.664, 15.597], [6.403, 0.302, 21.913], [2.622, 8.148, 18.833], [4.714, 3.156, 18.487], [9.902, 9.431, 23.379], [1.154, 8.138, 23.01], [4.653, 9.39, 21.429], [1.154, 1.42, 21.623], [8.42, 8.792, 19.343], [0.958, 3.383, 19.327], [4.654, 4.141, 21.428], [6.404, 1.738, 23.439], [6.404, 9.429, 23.385], [4.654, 8.136, 23.012], [8.385, 4.539, 17.371], [8.153, 1.419, 21.622], [2.903, 0.303, 21.914], [0.723, 0.784, 16.298], [1.153, 6.668, 21.621], [4.548, 9.43, 19.311], [9.902, 5.554, 21.914], [4.654, 2.887, 23.012], [5.476, 0.686, 19.32], [9.768, 5.424, 12.858], [2.874, 0.082, 19.847], [7.104, 3.052, 12.193], [1.201, 5.444, 15.662], [4.538, 0.228, 10.309], [7.679, 0.235, 14.715], [4.664, 9.283, 17.355], [9.41, 1.858, 16.497], [6.819, 0.945, 12.056], [3.224, 0.579, 13.772], [4.891, 5.43, 15.643], [7.683, 8.838, 15.473], [3.117, 4.586, 14.831], [4.46, 1.059, 15.32], [4.78, 7.493, 15.554], [6.328, 7.971, 17.055], [2.051, 9.929, 17.034]]}, "run_times": ["melt and quench of 2 cells with the learned potential PET-MAD, 64 runs (162 atoms): 2,066 to 5,110 s each on 4 vCPUs (AMD EPYC, Intel Xeon).", "r²SCAN relaxation in VASP, 114 runs (162 atoms): 1,235 to 19,064 s each on 16 vCPUs (AMD EPYC, Intel Xeon).", "HSE06 single point in VASP, 3 runs (162 atoms): 1,603 to 1,974 s each on 16 vCPUs (AMD EPYC)."]}